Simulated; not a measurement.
{"film": "amorphous InGaZnO₄ (cooled at 3 K/ps)", "defect": "an oxygen vacancy", "method": "Plane-wave PAW DFT in VASP 6.6.1, with the potentials In_d, Ga_d_GW, Zn, O and H, at 450 eV, in a periodic amorphous cell of about 72 metal atoms, made self-consistent at the one k-point (¼, ¼, ¼). Each run begins with a rough one in PBEsol, which in a charged cell gives a BRMIX warning, as it starts from neutral atoms. Every run is a single point at a structure that r²SCAN relaxed in our DFT code, in a cell that a learned potential had quenched. A defect's structure is a minimum from a search about one site. It needn't be the lowest there, nor its charge the stable one. The cell has one defect for about 100 O, and a uniform background cancels any charge. Its O are matched to the perfect film's by the least movement, which also names any vacant site, and a distance from the defect is from the nearest of that site and its H. r²SCAN and LAK are meta-GGAs, and HSE06 is a screened hybrid. A hyperfine coupling, as ESR or ENDOR sees it, is between the cell's one unpaired electron and a nucleus, with the atoms at rest, scalar relativity and no spin–orbit coupling. It has an isotropic (Fermi contact) part and a dipolar one, and its principal values include both. The core's polarisation is included for O, and left out for the metals. The nuclear g-factors are 5.586 for ¹H, −0.758 for ¹⁷O, 1.231 for ¹¹⁵In, 1.344 for ⁶⁹Ga and 0.350 for ⁶⁷Zn, from PySCF's table. An atom's spin is that within its own sphere, so the atoms' spins add up to less than one, and H's small sphere holds only about 37% of a neutral H atom's. The spread is the share of the atoms over which the spin lies, by the participation ratio of their spins' sizes. The pattern's standard deviation is that in field of all the ESR lines together, resolved splittings included, from the couplings of all the cell's In, Ga and H, taken as those isotopes, over all directions, at a g of 2 and in a much greater field. It isn't one line's width, and where one nucleus gives most of it, ESR may see separate lines. In, Ga and Zn count as bonded to O within 2.65, 2.35 and 2.5 Å, and to H within 2.45, 2.2 and 2.25, and H to O within 1.3.", "film's_making": "The film is modelled by 8 cubic, periodic and stoichiometric cells of 168 atoms, with no surface and no hydrogen of their own. A learned potential cooled each from a melt, at 3 K/ps from 1,900 to 700 K, at no pressure. r²SCAN relaxed the cells to zero pressure, though a cube keeps a shear stress of about 1 GPa, and aged them: it put a vacancy (neutral, and +2) or a proton at each O, or a hydride beside each metal atom, relaxed, undid that and relaxed again, and kept any form that was over 0.04 eV lower with no O–O or metal–metal bond. A wider search can still find lower ones. A sputtered or ALD film isn't made so, and its structure may differ.", "known_errors": "Such a form is almost never the stable one, and many sites have none. Of about 2,100, 99% lay over the mean of the two neighbouring charges in HSE06, and a neutral H atom by 1.7 to 3.2 eV. In eight small radicals in r²SCAN, each element's largest principal values were on average within 3% of those of PySCF with all electrons. In another, whose spin lies in a p orbital of O, r²SCAN's isotropic part there was 50% too large, and HSE06's 4%. At a Zn with spin in its d shell, the core's term that is left out can exceed the isotropic coupling. In six defects' cells in r²SCAN, four k-points moved the largest isotropic coupling by at most 3%, though in three the gap closed, so a larger cell, which wasn't tried, might not hold the electron so. LAK's and HSE06's values are at r²SCAN's structure, and would differ at their own. No second code has repeated a film.", "lab_check": "Against the largest principal values at ten nuclei, of interstitial Zn in ZnSe, H in CaF₂, muonium in MgO and the radicals ZnH, GaO and InO, HSE06's median miss was 5%, with eight within 30%, which passes our bars of 15% and three quarters. r²SCAN's was 5%, and LAK's 6%. But the only Ga and In among them, in GaO and InO, were 46 and 68% too small in HSE06, 30 and 44% in r²SCAN, and 10 and 12% in LAK. We found no measured coupling of a vacancy, or in a film.", "series": "Hyperfine couplings: oxygen vacancies in amorphous InGaZnO₄ (cooled at 3 K/ps)", "cell": {"name": "cell 7, site 105", "atoms_with_no_defect": "In24 Ga24 Zn24 O96", "side_Å": 12.9, "film's_density_g/cm³": 5.88}, "charge": "+1", "metals_about_the_vacant_site_in_the_perfect_film": "In2Ga", "atoms_within_4_Å_of_the_defect_or_described_below,_by_their_numbers_in_this_cell,_xyz_in_Å": "the vacant site: 0.00 0.00 0.00; Ga 32: -1.61 -0.47 0.33; In 11: 0.32 1.69 0.77; O 73: 0.94 1.38 -1.60; In 9: 2.05 -0.52 -1.13; O 95: 2.30 0.85 0.55; O 129: -1.64 -1.97 -0.68; O 151: -1.96 -0.53 2.10; O 133: 0.95 -1.81 -2.27; O 143: 0.64 1.02 2.84; O 118: -3.03 0.47 -0.48; Zn 67: 2.19 -0.17 2.33; O 138: -1.53 2.61 1.17; Zn 70: -0.96 -1.86 -2.50; O 137: 1.81 -1.98 1.96; Ga 38: -0.22 1.66 -2.98; O 87: -1.28 0.09 -3.18; O 164: 1.13 3.64 0.14; Ga 40: -3.09 2.20 0.37; In 7: 2.71 2.54 -1.06; Ga 41: -1.76 -3.54 0.30; Zn 53: -3.09 0.38 -2.50; In 1: -3.50 -1.76 2.98", "electrons": "one more than O²⁻, OH⁻, H⁻ and H₂ need", "spin's_spread": {"r²SCAN": 0.051, "LAK": 0.052, "HSE06": 0.047}, "atom_with_the_most_spin_in_its_sphere": {"r²SCAN": "Ga 32", "LAK": "Ga 32", "HSE06": "Ga 32"}, "nuclei,_which_are_any_H_and_the_atoms_with_the_most_spin_or_contact_density": [{"nucleus": "⁶⁹Ga of atom 32", "neighbours": "O at 1.80, 1.81 and 1.88 Å; nearest metal In at 2.93 Å", "from_the_defect_Å": 1.71, "in_the_perfect_film": "O at 1.80, 1.82, 1.82 and 1.90 Å; nearest metal Ga at 2.97 Å", "moved_from_there_Å": 0.18, "spin_in_s,_p_and_d": {"r²SCAN": "0.060 0.098 0.014", "LAK": "0.062 0.098 0.013", "HSE06": "0.061 0.101 0.015"}, "isotropic_coupling_MHz": {"r²SCAN": 1119, "LAK": 1161, "HSE06": 1133}, "principal_values_MHz": {"r²SCAN": [1050, 1055, 1253], "LAK": [1087, 1092, 1305], "HSE06": [1062, 1066, 1270]}}, {"nucleus": "¹¹⁵In of atom 11", "neighbours": "O at 2.10, 2.17, 2.20, 2.20 and 2.48 Å; nearest metal Ga at 2.93 Å", "from_the_defect_Å": 1.89, "in_the_perfect_film": "O at 2.07, 2.10, 2.15, 2.16 and 2.21 Å; nearest metal Zn at 2.98 Å", "moved_from_there_Å": 0.22, "spin_in_s,_p_and_d": {"r²SCAN": "0.035 0.045 0.016", "LAK": "0.034 0.049 0.015", "HSE06": "0.042 0.047 0.017"}, "isotropic_coupling_MHz": {"r²SCAN": 1035, "LAK": 962, "HSE06": 1141}, "principal_values_MHz": {"r²SCAN": [976, 982, 1147], "LAK": [900, 904, 1082], "HSE06": [1078, 1081, 1263]}}, {"nucleus": "¹⁷O of atom 151", "neighbours_(and_how_many_O_each_metal_has)": "Ga at 1.80 Å (3 O), In at 2.16 Å (5 O), In at 2.18 Å (6 O)", "from_the_defect_Å": 2.92, "in_the_perfect_film": "Ga at 1.82 Å (4 O), In at 2.13 Å (5 O), In at 2.18 Å (6 O)", "moved_from_there_Å": 0.08, "spin_in_s,_p_and_d": {"r²SCAN": "0.004 0.063 0.000", "LAK": "0.005 0.065 0.000", "HSE06": "0.005 0.060 0.000"}, "isotropic_coupling_MHz": {"r²SCAN": -36.6, "LAK": -40.1, "HSE06": -35.9}, "principal_values_MHz": {"r²SCAN": [-23.9, -24.2, -61.9], "LAK": [-27.8, -27.9, -64.5], "HSE06": [-23.3, -24.0, -60.4]}}, {"nucleus": "¹⁷O of atom 138", "neighbours_(and_how_many_O_each_metal_has)": "Ga at 1.81 Å (4 O), Zn at 1.98 Å (4 O), In at 2.10 Å (5 O)", "from_the_defect_Å": 3.25, "in_the_perfect_film": "Ga at 1.80 Å (4 O), Zn at 1.97 Å (4 O), In at 2.10 Å (5 O)", "moved_from_there_Å": 0.08, "spin_in_s,_p_and_d": {"r²SCAN": "0.005 0.060 0.000", "LAK": "0.005 0.059 0.000", "HSE06": "0.005 0.059 0.000"}, "isotropic_coupling_MHz": {"r²SCAN": -39.9, "LAK": -41.5, "HSE06": -42.1}, "principal_values_MHz": {"r²SCAN": [-28.1, -28.2, -63.5], "LAK": [-30.5, -30.6, -63.4], "HSE06": [-30.1, -30.3, -66.0]}}, {"nucleus": "¹¹⁵In of atom 1", "neighbours": "O at 2.07, 2.10, 2.11, 2.16 and 2.17 Å; nearest metal Zn at 3.01 Å", "from_the_defect_Å": 4.92, "in_the_perfect_film": "O at 2.07, 2.12, 2.12, 2.13 and 2.17 Å; nearest metal Zn at 3.01 Å", "moved_from_there_Å": 0.04, "spin_in_s,_p_and_d": {"r²SCAN": "0.001 0.003 0.002", "LAK": "0.001 0.003 0.002", "HSE06": "0.002 0.003 0.002"}, "isotropic_coupling_MHz": {"r²SCAN": 41.5, "LAK": 40.1, "HSE06": 38.5}, "principal_values_MHz": {"r²SCAN": [36.7, 37.8, 50.0], "LAK": [35.1, 36.1, 49.0], "HSE06": [33.9, 34.7, 47.0]}}, {"nucleus": "¹¹⁵In of atom 9", "neighbours": "O at 2.05, 2.09, 2.18, 2.24 and 2.25 Å; nearest metal In at 3.13 Å", "from_the_defect_Å": 2.4, "in_the_perfect_film": "O at 2.09, 2.12, 2.16, 2.19, 2.30 and 2.55 Å; nearest metal In at 3.18 Å", "moved_from_there_Å": 0.24, "spin_in_s,_p_and_d": {"r²SCAN": "-0.001 -0.001 0.001", "LAK": "-0.001 -0.001 0.001", "HSE06": "-0.001 -0.001 0.001"}, "isotropic_coupling_MHz": {"r²SCAN": -20.8, "LAK": -31.0, "HSE06": -17.4}, "principal_values_MHz": {"r²SCAN": [-18.9, -21.3, -22.0], "LAK": [-29.1, -31.6, -32.2], "HSE06": [-15.1, -18.1, -18.9]}}], "ESR_pattern's_standard_deviation_mT": {"whole": {"r²SCAN": 115.7, "LAK": 109.7, "HSE06": 126.0}, "without_the_nucleus_that_adds_most": {"r²SCAN": 45.4, "LAK": 47.0, "HSE06": 45.8}}, "run_times": ["r²SCAN single point with spin, and hyperfine couplings, in VASP (167 atoms): 1,271 s on 16 vCPUs (Intel Xeon).", "LAK single point with spin, and hyperfine couplings, in VASP (167 atoms): 1,591 s on 16 vCPUs (Intel Xeon).", "HSE06 single point with spin, and hyperfine couplings, in VASP (167 atoms): 3,722 s on 32 vCPUs (Intel Xeon)."]}